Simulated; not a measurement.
{"formula": "SrAg2MnS4", "space_group": "I-42m", "property": "plasma frequency and Fermi velocity", "method": {"name": "r²SCAN", "program": "The DFT code and BoltzTraP2 26.3.1", "known_error": "In our tests on 28 metals, its plasma frequencies missed the measured ones by 13% in the median and were mostly too high, most of all in the magnets Fe and FeSn, at 1.7 and 2.6 times the measured."}, "notes": ["BoltzTraP2 interpolated the bands from 1331 irreducible k-points. The sums over the Fermi surface are at 300 K, without spin–orbit coupling. The plasma frequency is Drude's, unscreened. All electrons are taken to have one mean free path λ, which isn't calculated. Correlations that make electrons heavier are left out.", "These are the figures of the magnetic order that is given, and can change much with that order.", "The remaining notes are on the crystal's structure and ground state.", "Without a U, r²SCAN can turn an insulating sulfide or selenide with moments into a metal, as r²SCAN did GaV₄S₈ in our tests, though most such metals had no gap in HSE06 either.", "r²SCAN can give a metal moments that are too large, or that the real one lacks, and can choose the wrong order."], "structure": {"cell": {"a": 6.801, "c": 7.513}, "sites": [["Ag", "4d", 0, 0.5, 0.25], ["Sr", "2a", 0, 0, 0], ["Mn", "2b", 0, 0, 0.5], ["S", "8i", 0.1992, 0.1992, 0.3338]], "relaxed_in": "r²SCAN", "starting_structure": "a calculated one from the Alexandria database"}, "values": {"plasma_frequency_eV": 1.56, "rms_fermi_velocity_1e5_m_per_s": 2.43, "resistivity_times_mean_free_path_1e-16_ohm_m2": 55.8, "lowest_plasma_frequency_eV": 1.22, "highest_plasma_frequency_eV": 1.71, "resistivity_times_mean_free_path_along_best_axis_1e-16_ohm_m2": 47.6, "resistivity_times_mean_free_path_along_worst_axis_1e-16_ohm_m2": 84.9, "spin_polarisation_of_current_percent": 5}, "ground_state": {"method": "r²SCAN", "program": "dft", "energy_above_hull_meV_per_atom": 80, "magnetic_order": "ferromagnetic"}, "notes_on_the_results": {"notes": ["The plasma frequency is 1.71 eV in the ab plane and 1.22 along c, with a root mean square of 1.56.", "The resistivity times λ is 47.6 × 10⁻¹⁶ Ω m² in the ab plane and 84.9 along c, with a harmonic mean of 55.8.", "The mean plasma frequency is 1.13 eV for the majority spin and 1.07 eV for the minority spin, which add in squares. In these sums the two spins have 0.27 and 0.07 states per eV and atom, with root-mean-square velocities of 1.98 and 3.68 × 10⁵ m/s. With one relaxation time, the current's spin polarisation is 5%, in favour of the majority spin.", "The remaining notes are on the crystal's structure and ground state.", "The crystal's relaxation began in space group I222 with 8 atoms in the primitive cell, and ended within 0.03 Å of the higher symmetry of space group I-42m."]}, "run_times": {"this_property": ["r²SCAN single point with band energies, 8 runs (8 atoms, 8×8×8 k-mesh, spin-polarised): from 24 s (bands at 77 k-points) to 56 s (bands at 320 k-points) on 16 vCPUs (AMD EPYC), summing to 5.1 min.", "BoltzTraP2, band interpolation and Boltzmann transport, 4 runs (8 atoms, 5 bands): from 3 s (216 irreducible k-points) to 10 s (1,331 irreducible k-points) on 4 vCPUs (Intel Xeon), summing to 21 s.", "Together these used 83 vCPU-minutes."]}}